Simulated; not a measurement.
{"formula": "HfCoSb", "space_group": "F-43m", "property": "second-order optical susceptibility", "method": {"name": "r²SCAN perturbation theory to third order, for the electrons at low frequency with the ions held", "program": "Our DFT code, with our own scripts for the figures over directions", "known_error": "In our tests on CdTe, ZnGeP₂, GaAs and ZnO, whose gaps in r²SCAN are under 1.5 eV, the largest entries were 1.2, 1.2, 1.35 and 3.2 times those measured with infrared light (ZnO's by Zu et al., arXiv:2304.14532), and a smaller entry was far rougher."}, "notes": ["The response has local fields but no excitons, and keeps r²SCAN's own gap, which is about 1.3 eV on its k-mesh, though a mesh can miss the band edges.", "d is half of χ⁽²⁾, in Voigt's notation with x, y and z along a, b and c. Symmetry, and Kleinman's at low frequency, gives the entries that aren't listed, and all change sign in the inverted crystal.", "A powder's d is Kurtz and Perry's root mean square over orientations, which ignores phase matching. The largest d is a size, without its sign.", "A direction in square brackets is a lattice vector's.", "The values leave out spin–orbit coupling.", "The remaining notes are on the crystal's structure and ground state.", "The gap in r²SCAN is typically 20 to 30% too narrow, by our tests."], "structure": {"cell": {"a": 6.028}, "sites": [["Hf", "4a", 0, 0, 0], ["Co", "4c", 0.25, 0.25, 0.25], ["Sb", "4b", 0.5, 0.5, 0.5]], "relaxed_in": "r²SCAN", "starting_structure": "a calculated one from the Open Quantum Materials Database"}, "values": {"powder_d_pm_per_V": 26.5, "largest_d_with_pump_and_harmonic_polarised_alike_pm_per_V": 36.2, "light_polarised_for_that_d": "along [111]", "d_pm_per_V": {"d14": -31.4}, "refractive_index": 4.034, "miller_ratio_pm_per_V": 0.007}, "ground_state": {"method": "r²SCAN", "program": "our DFT code", "energy_above_hull_meV_per_atom": 0, "magnetic_order": "none"}, "repeats": [{"of": "the static χ⁽²⁾", "report": ["Static χ⁽²⁾: not repeated. The semilocal gap is under 1.8 eV, which is too narrow for the k-points that we allow in ABINIT."]}], "notes_on_the_results": {"notes": ["Miller's ratio is the powder's d over the cube of the mean linear susceptibility. The run bounds its own numerical error at 0.15 pm/V in an entry of d."]}, "run_times": {"this_property": ["Our DFT code, r²SCAN DFPT Raman tensors and χ⁽²⁾ with their ground state (3 atoms, 6×6×6 k-mesh, further k-points of its own for the field's response): 25 s on 16 vCPUs (AMD EPYC)."]}}